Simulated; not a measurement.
{"property": "core-level binding energies and their shifts (XPS)", "surface": "Ir(111), with a quarter layer of O in fcc hollows (2×2)", "species": "SF4 (sulfur tetrafluoride), adsorbed whole. Its S is bonded to 1 Ir of the surface.", "structure_from": "r²SCAN+rVV10 in our DFT code relaxed it, after a search with a learned potential. It's the lowest structure found in which the adsorbate stays whole, but the search also met a lower product of a reaction. In that functional it lies at -0.82 eV from the clean slab and the free adsorbate.", "series": ["Core levels after adsorption of fluorinating gases on Ir(111), with a quarter layer of O in fcc hollows (2×2), changing the gas", "Core levels after adsorption of compounds of S on Ir(111), with a quarter layer of O in fcc hollows (2×2), changing the ligands", "Core levels after adsorption of the compounds MF4 on Ir(111), with a quarter layer of O in fcc hollows (2×2), changing the central atom M"], "slab": "The slab was cut from the bulk crystal, with 4 atomic layers. The lowest 2 are held at the bulk's places. Here its cell has 64 Ir, 4 O, S and 4 F in all, on 1.02 nm², which makes 0.98 of the added species per nm².", "definition": "A binding energy is the energy that takes one electron out of that atom's core shell, with the other electrons relaxed and the nuclei held, as in the main line of an X-ray photoelectron spectrum (XPS). It counts from the Fermi level. For a shift from a gas, the clean face's work function is added. A shift is this line less the other, so that a positive one is a higher binding energy. Its initial-state part is the change in the depth of the shell's Kohn–Sham level without a hole, and its final-state part is the rest, which is negative where the hole is better screened. Satellites, multiplets and vibrations are left out.", "method": "Plane-wave PAW DFT in VASP 6.6.1, in r²SCAN, RPBE and PBEsol, all on that one structure, with a cutoff of 450 eV, real-space projectors, Gaussian smearing of 0.15 eV, a shifted 3×3 mesh, and the Coulomb kernel cut off across the vacuum. The PAW files are Ir, O, S_GW and F. Each energy is the difference of two self-consistent total energies, with and without the hole (ΔSCF). The hole is spherical and has no spin, and the rest of the core is frozen. The runs have no spin. The electron goes to the Fermi level. Our own classical correction, for a charge and its mirror image with the calculated dipole, takes out the repulsion of the hole's periodic images. Charges are Bader's, from critic2, and count the hole's own. They're only a rough guide to a shift, since a hole makes its atom's basin swell, and the border between two atoms of one element moves easily. So a species' gain of Bader electrons overstates what the hole draws from the slab, most of all where its atom is bonded to the surface. A bond here is a distance within about 0.4 Å of the sum of two covalent radii.", "scale": "The calculation gives only differences, so each functional is made to match one measured line of each element, which no shift depends on: S 2p3/2 at 170.2 eV in H2S gas (as given by Jolly, 1980); F 1s at 694.31 eV in HF gas (as given by Beach, 1985); Ir 4f7/2 at 60.8 eV from the Fermi level in iridium (as given by the X-Ray Data Booklet).", "known_errors": "Our lab check was on faces of metals, clean and with atoms or small molecules. r²SCAN missed 19 measured shifts of the substrate's own top atoms by 0.07 eV on average, or 20% of their mean size (RPBE by 0.06 eV and PBEsol by 0.06 eV), and by 0.1 at most, and had the right sign in 15 of the 15 of 0.2 eV or more. It missed 34 binding energies by 0.20 eV on average, or 0.05% (RPBE by 0.26 eV and PBEsol by 0.27 eV), and by 0.7 at most. In a change of those from one species or surface to another it missed by 0.29 eV, or 23% of the changes' mean size. That met our own marks. It had no case like this one, with such a species on this sort of substrate, so these values' errors may be larger. On the molecules by which we chose the PAW files, r²SCAN's shifts differed on average from those of all-electron PySCF, whose whole core relaxes, by 0.29 eV for S (6%; 6 molecules; 0.05 eV in the final-state part alone) and 0.03 eV for F (3%; 8 molecules; 0.01 eV in the final-state part alone). No all-electron calculation has tested the frozen core of Ir. In tests on Al, Cu or Ru, a line moved by 0.02 eV on average and 0.07 at most with the holes twice as far apart, at the same coverage (6 holes, in PBEsol); by 0.01 eV on average and 0.02 at most with a finer k-mesh (6 holes, in PBEsol); by 0.04 eV on average and 0.14 at most with a cutoff of 600 eV and exact projectors (6 holes, in r²SCAN). At the top of a tall species the holes' distance moved one by 0.11 eV. No thicker slab of a metal was tested. No shift of a surface species from a free molecule was checked against measurements, and such a one also has the error of the face's vacuum level. The lines are for this coverage, and include the field of the species in the other cells. In three PBEsol tests outside metals, a quarter of the coverage moved a line by 0.14 to 0.37 eV, or 14 to 27% of the species' change to the vacuum level. A line also depends on its structure: bonds 0.02 Å shorter moved one molecule's Hf 4f by 0.22 eV.", "substrate": {"about": "Its own lines are of a hole in a supercell of 64 atoms of the bulk crystal, at the slab's calculated lattice. The scales' crystals have lattices of their own, so even a pure metal's line can differ a little from the one that sets its scale.", "binding_energy_eV": {"Ir 4f7/2": {"r²SCAN": 60.81, "RPBE": 60.81, "PBEsol": 60.81}}, "clean_face's_work_function_eV": {"r²SCAN": 5.71, "RPBE": 5.47, "PBEsol": 5.73}, "work_function_with_the_species_in_r²SCAN_eV": 5.72}, "lines": [{"line": "S 2p3/2", "atom": "S1", "which_is": "S in SF4, bonded to 4 F, and to Ir of the surface", "atoms_like_it_with_itself": 1, "bond_lengths_ang": {"F": [1.57, 1.57, 1.64, 1.65], "surface Ir": [2.23]}, "height_over_the_clean_face's_outermost_heavy_atom_ang": 1.2, "binding_energy_eV": {"r²SCAN": 168.4, "RPBE": 168.13, "PBEsol": 168.08}, "shifts": [{"from": "free SF4's S bonded to 4 F", "eV": {"r²SCAN": -3.29, "RPBE": -3.39, "PBEsol": -3.23}, "initial-state_part_in_r²SCAN_eV": 0.95, "final-state_part_in_r²SCAN_eV": -4.24}], "in_r²SCAN": {"bader_charge_without_and_with_the_hole_e": [2.55, 1.82], "species'_gain_of_bader_electrons_with_the_hole": 0.92, "correction_for_the_hole's_images_already_included_eV": 0.0}}, {"line": "F 1s", "atom": "F2", "which_is": "F in SF4, bonded to S", "atoms_like_it_with_itself": 2, "bond_lengths_ang": {"S": [1.65]}, "height_over_the_clean_face's_outermost_heavy_atom_ang": 1.5, "binding_energy_eV": {"r²SCAN": 684.82, "RPBE": 684.73, "PBEsol": 684.79}, "shifts": [{"from": "free SF4's F bonded to S (the mean of 2 such atoms, at 692.80 eV in r²SCAN)", "eV": {"r²SCAN": -2.27, "RPBE": -2.43, "PBEsol": -2.29}, "initial-state_part_in_r²SCAN_eV": 0.56, "final-state_part_in_r²SCAN_eV": -2.83}], "in_r²SCAN": {"bader_charge_without_and_with_the_hole_e": [-0.66, 0.01], "species'_gain_of_bader_electrons_with_the_hole": 0.54, "correction_for_the_hole's_images_already_included_eV": -0.04}}, {"line": "F 1s", "atom": "F3", "which_is": "F in SF4, bonded to S", "atoms_like_it_with_itself": 2, "bond_lengths_ang": {"S": [1.57]}, "height_over_the_clean_face's_outermost_heavy_atom_ang": 2.2, "binding_energy_eV": {"r²SCAN": 686.24, "RPBE": 686.08, "PBEsol": 686.14}, "shifts": [{"from": "free SF4's F bonded to S (the mean of 2 such atoms, at 695.08 eV in r²SCAN)", "eV": {"r²SCAN": -3.13, "RPBE": -3.24, "PBEsol": -3.09}, "initial-state_part_in_r²SCAN_eV": -0.08, "final-state_part_in_r²SCAN_eV": -3.05}], "in_r²SCAN": {"bader_charge_without_and_with_the_hole_e": [-0.65, 0.01], "species'_gain_of_bader_electrons_with_the_hole": 0.69, "range_of_the_like_atoms'_initial-state_shifts_from_this_one_eV": [0.0, 0.11], "correction_for_the_hole's_images_already_included_eV": -0.05}}, {"line": "Ir 4f7/2", "atom": "Ir4", "which_is": "surface Ir bonded to 9 Ir, and to S of the species", "atoms_like_it_with_itself": 1, "bond_lengths_ang": {"Ir": "2.72 to 2.90", "species S": [2.23]}, "height_over_the_clean_face's_outermost_heavy_atom_ang": -1.0, "binding_energy_eV": {"r²SCAN": 60.56, "RPBE": 60.54, "PBEsol": 60.54}, "shifts": [{"from": "the substrate's own line", "eV": {"r²SCAN": -0.25, "RPBE": -0.27, "PBEsol": -0.27}, "initial-state_part_in_r²SCAN_eV": -0.42, "final-state_part_in_r²SCAN_eV": 0.17}], "in_r²SCAN": {"bader_charge_without_and_with_the_hole_e": [0.0, -0.16], "correction_for_the_hole's_images_already_included_eV": 0.0}}], "agreement_of_the_functionals": {"shifts_whose_sign_they_agree_on": 4, "shifts_whose_sign_they_disagree_on": 0, "their_mean_span": "0.12 eV, or 5% of the shifts' mean size"}, "clean_face's_top_atoms'_binding_energies_in_r²SCAN_eV": ["Ir bonded to O and 9 Ir, 1.2 Å deep: 60.71", "Ir bonded to 9 Ir, 1.3 Å deep: 60.08", "Ir bonded to 12 Ir, 3.4 Å deep: 60.88"], "structure": {"about": "In Å, with z along the outward normal. The atoms with lines are numbered, and the rest of the species and the slab's nearest atoms follow.", "cell_ang": [[10.844, 0.0, 0.0], [-5.422, 9.391, 0.0], [0.0, 0.0, 21.0]], "atoms": ["S1 0.00 0.00 0.00", "F2 -0.86 -1.38 0.22", "F3 -1.10 0.65 0.92", "Ir4 0.12 -0.06 -2.23", "F 1.03 -0.62 1.00", "F 0.81 1.41 0.23", "O 2.90 1.50 -1.28", "O 0.15 -3.24 -1.27", "Ir -2.59 -0.15 -2.45", "Ir -1.16 2.33 -2.45", "Ir -1.28 -2.40 -2.46", "Ir 1.44 2.32 -2.46", "Ir 1.56 -2.39 -2.44", "Ir 2.85 -0.15 -2.44", "O -2.59 1.50 -1.26", "Ir -1.21 0.70 -4.68", "Ir 0.14 -1.62 -4.67", "Ir 1.48 0.70 -4.67"]}, "run_times": ["the ground state of a slab in VASP, in PBEsol and then RPBE and then r²SCAN (73 atoms): 1,941 s on 16 vCPUs (AMD EPYC).", "a core hole of a slab in VASP, in PBEsol and then RPBE and then r²SCAN, 4 runs (73 atoms): 2,077 to 4,076 s each on 16 vCPUs (AMD EPYC, Intel Xeon)."]}